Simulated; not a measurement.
{"formula": "K3Mn2Br8", "space_group": "R-3m", "property": "Bader charges", "method": {"name": "r²SCAN+U+rVV10 (U = 1.7 eV on Mn), with Bader's analysis of the density", "program": "our DFT code", "known_error": "In our tests on over 100 crystals, our DFT code's and VASP's mean charges of an element differed by 0.01 e in the median, and by about 0.3 e at most, in perchlorates, where our DFT code's match a calculation with all the electrons."}, "notes": ["Sites are numbered by element in the order of the structure's list, and are given only where an element's atoms differ by 0.05 e or more.", "A Bader charge is not an oxidation state: in a salt it's usually smaller, and in an alloy it also counts how the atoms share the space.", "Our own script averages the atoms' charges, and gives any maximum of the density on a bond between two like atoms of a non-metal or metalloid to those atoms.", "Electrons between the atoms, as in an electride, count as an atom's unless the density has a maximum there.", "The remaining notes are on the crystal's structure and ground state.", "r²SCAN+U+rVV10 can choose the wrong magnetic order, or give one to a crystal that really has none."], "caution": "The crystal's structure or ground state is in some doubt; see the notes after the results.", "values": {"mean_charges_e": {"K": 0.88, "Mn": 1.33, "Br": -0.66}, "charges_of_unlike_sites_e": {"Br1": -0.71, "Br2": -0.65}, "mean_basin_volumes_Å3": {"K": 23.7, "Mn": 13.8, "Br": 41.9}}, "structure": {"cell": {"a": 7.358, "c": 27.759}, "sites": [["K", "3a", 0, 0, 0], ["K", "6c", 0, 0, 0.2021], ["Mn", "6c", 0, 0, 0.4024], ["Br", "6c", 0, 0, 0.3145], ["Br", "18h", 0.157, 0.843, 0.1038]], "relaxed_in": "r²SCAN+U+rVV10 (U = 1.7 eV on Mn)", "starting_structure": "a calculated one from the Alexandria database"}, "ground_state": {"method": "r²SCAN+U+rVV10", "program": "our DFT code", "energy_above_hull_meV_per_atom": 106, "magnetic_order": "ferromagnetic", "kind_of_order_is_decided_in_this_method": false}, "notes_on_the_results": {"notes": ["The remaining notes are on the crystal's structure and ground state.", "The magnetic order is undecided, since the lowest states are too close to rank with confidence.", "The Mn ions lie on a symmetry axis and, by a rough count from the net moment, may have their d level partly filled. Uniform strains that split it led to no clearly lower state, but no run started from a Jahn–Teller distortion that alternates from ion to ion. So r²SCAN+U+rVV10 could have missed a gap that needs such a distortion, or an order of the orbitals or charges.", "The crystal comes out as a metal with its U, which suits insulators: a U favours moments, and an order of charges or orbitals that would open a gap can be missed."]}, "run_times": {"this_property": ["Our DFT code, r²SCAN+U+rVV10 single point with Bader charges (13 atoms, 245 k-points, spin-polarised): 67 s on 16 vCPUs (Intel Xeon)."]}}